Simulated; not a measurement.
{"fragment": "O", "formula": "O", "covered_by": "Si*, 18 in the cell, or 14.5 a nm²", "face": "tetragonal WSi₂(112)", "about": "Part of a network of reactions for the thermal atomic layer deposition of WSi2 on itself. The slab was cut from the crystal at rev-vdW-DF2's lattice (a = 3.226, c = 7.858 Å), and is 8.4 Å thick, with its lowest 57% of atoms held and Si outermost. In rev-vdW-DF2 it had the lowest surface energy of 19 endings of 9 low-index faces that aren't polar, each in its smallest cell, at chemical potentials midway between those of the film's equilibria with its two neighbouring solids. In rev-vdW-DF2's tests of this slab with Cl, CO and an adatom, a finer k-mesh than the energies' moved an energy of adsorption by up to 0.005 eV (0.3%), a wider cell (where the site was the same) by 0.04 eV (2.4%), and more held layers by 0.09 eV (5.5%), where the percentages are of those energies' mean size. Its outer atoms shift off their symmetric places, in patterns that lie within 0.02 eV a cell of one another. The film is taken to be this form of the crystal, though it may grow in another, or be amorphous.", "method": "Plane-wave PAW DFT in our DFT code. rev-vdW-DF2 made the structures and vibrations, from starts that learned potentials proposed, and r²SCAN+rVV10, optB88-vdW and RPBE are single points on those structures. optB88-vdW is close kin to rev-vdW-DF2, so their agreement shows little. RPBE has no dispersion, so it binds large fragments too weakly, to the slab and to each other. A star marks what is adsorbed. Energies are electronic, with no zero-point energy unless they say so. PET-MAD ran with D3 dispersion. The slab is W24Si60, with its lowest 48 atoms held, in a cell of 1.24 nm² by 25 Å, with a dipole correction. Its k-mesh is 2×2 shifted for structures and 3×3 for energies, which are extrapolated from a Gaussian smearing of 0.2 eV. Each energy had a search for lower electronic states. rev-vdW-DF2's also tested for a magnet, and the other methods have spin only where it found one. In a bond or a structure the slab's atoms are marked (s) and the layer's (l), and z is from the slab's highest atom under the layer alone. Atoms count as bonded within 1.22 times the sum of their covalent radii plus 0.1 Å, and hollows of different stacking aren't told apart. Wavenumbers are with the slab held still, so by the reduced mass the stretch of a bond to one of its atoms is too low, by up to about half where that atom is much the lighter. The layer is held still too, so the stretch of a heavy atom's bond to one of its light atoms can be several times too low. The layer serves as the surface. Its atoms stay near their places in the lowest arrangement found in which all touch the slab, and none of the slab's moves by over about 1.8 Å. Each energy is taken against that layer alone. Whatever the equation names is added to the whole layer. Whether such a layer would form, or last at a process's temperature, isn't tested here.", "the_layer_alone_in_rev-vdW-DF2": {"copies_by_their_bonds": {"Si to 1 Si": 7, "Si to 2 Si and 1 W": 6, "Si to 2 Si": 2, "Si to 1 Si and 1 W": 1, "Si to 3 Si and 1 W": 1, "Si to 3 Si": 1}, "contacts_of_bonding_length_between_copies": {"Si–Si": 27}, "it_rebuilds_the_face": "It moves atoms of the slab by up to about 1.4 Å."}, "known_errors": ["Against 9 binding energies of H, O and small molecules on Ru, Rh and Ir, derived from measurements, the mean absolute error was 0.33 eV (29% of the mean size) in rev-vdW-DF2, 0.49 (43%) in r²SCAN+rVV10, 0.33 (29%) in optB88-vdW and 0.29 (25%) in RPBE. In rev-vdW-DF2, all of them were too strong. RPBE's error is mostly that of NH₃ and two alkanes, which it binds too weakly or not at all. In rev-vdW-DF2, 7 differences between them of over 0.2 eV (0.61 on average) were 25% off, and 100% had the right sign. So rev-vdW-DF2 missed our pass mark (0.2 eV and 25%, with differences under 50% off and 85% right in sign). Trends between faces are barely tested. No measured case had a halogen, a precursor or a large ligand, or was on Mo or a compound.", "That check is of clean faces. Among spectators only two values were checked, water's binding among O on Ru and CO's barrier to burning among O on Rh (with 0.44 of a layer, against the measured 0.5), and the mean absolute error was 0.18 eV (20% of the mean size) in rev-vdW-DF2, 0.33 (37%) in r²SCAN+rVV10, 0.18 (21%) in optB88-vdW and 0.27 (30%) in RPBE. These are too few for a pass.", "A lower arrangement may exist. A fragment that is no step's reactant has seldom had such a start.", "Of 161 random states and tops on covered faces, a search twice as long from another seed found one lower by over 0.1 eV for 29 (18%), by 1.12 eV at most, and only a higher one for 25. It found one for 1 of the 2 that had none.", "In 14 random cases with no spin in the narrower cells, VASP's r²SCAN+rVV10 gave the saddles' heights over their two ends within 0.008 eV of this program's on average (1.0% of their mean size), and 0.04 eV at worst."], "search": "The learned potential PET-MAD relaxed 32 starts. Another learned potential relaxed the lowest again, with more starts. DFT relaxed 4 of the proposed structures.", "reaction": "H2O(g) → O* + H2(g)", "its_energy_eV": {"clean": {"rev-vdW-DF2": -0.95, "r²SCAN+rVV10": -1.07, "optB88-vdW": -1.07, "RPBE": -0.55}}, "in_rev-vdW-DF2": {"bonded": "O to 2 Si", "bonded_on_the_clean_face": "O to 2 Si", "bonds_to_the_slab_Å": {"O1–Si(l)": [1.68, 1.69]}, "bader_charge_e": -1.62, "work_function_eV": {"the_layer_alone": 4.77, "with_it": 4.87}, "wavenumbers_cm-1": "229 502 667"}, "doubts": ["Some of these results are doubtful; see the notes after them."], "notes_on_the_results": {"doubts": ["O* moves an atom of the slab or the layer by 1.11 Å, so it doesn't simply lie on the face as that was cut.", "In rev-vdW-DF2 1 of 4 starts of O* didn't stay as they were. The lowest of those moved an atom of the surface by 1.7 Å, 0.62 eV above the given state.", "O* on the clean face moves distant atoms of the slab by up to 0.49 Å, so its energy may include a change of the face itself."]}, "run_times": ["a search for a fragment's layers with the learned potential PET-MAD (113 atoms): 3,032 s on 16 vCPUs (AMD EPYC).", "anneals by molecular dynamics, and relaxations with a learned potential, and not DFT (102 atoms): 103 s on one shared H100.", "relaxations with a learned potential, and not DFT, 2 runs (102 to 103 atoms): 2 to 5 s each on one shared H100.", "rev-vdW-DF2 relaxation of a slab in our DFT code, 9 runs (102 to 103 atoms): 54 to 154 s each on 16 vCPUs (AMD EPYC, Intel Xeon).", "rev-vdW-DF2 single point on a slab in our DFT code, with a search for lower electronic states, 3 runs (102 to 103 atoms): 84 to 431 s each on 16 vCPUs (AMD EPYC, Intel Xeon).", "a search for a fragment's poses with the learned potential PET-MAD (103 atoms): 116 s on 16 vCPUs (AMD EPYC).", "r²SCAN+rVV10 single point on a slab in our DFT code, with a search for lower electronic states, 2 runs (102 to 103 atoms): 140 to 191 s each on 16 vCPUs (AMD EPYC, Intel Xeon).", "optB88-vdW single point on a slab in our DFT code, with a search for lower electronic states, 2 runs (102 to 103 atoms): 58 to 59 s each on 16 vCPUs (AMD EPYC).", "RPBE single point on a slab in our DFT code, with a search for lower electronic states, 2 runs (102 to 103 atoms): 34 to 43 s each on 16 vCPUs (AMD EPYC).", "rev-vdW-DF2 force constants of an adsorbate by finite differences in our DFT code (103 atoms): 99 s on 16 vCPUs (AMD EPYC)."]}